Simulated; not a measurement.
{"series": "N2H4* → NH2NH* + H* on Ir(111)", "what_changes": "the layer that covers the face", "about": "These values are gathered from the members' own records, and the series may have further members that aren't given here. A pair of members is compared in the methods that have both. The methods disagree on it if two put it in opposite orders, each by more than any stated margin, and it's otherwise too close to tell if one is within that margin. Signs are counted likewise. A percentage is null where the mean size is within the margin. Agreement between methods doesn't show that they're right.", "quantities": [{"quantity": "the top above the free molecule, in eV", "methods_and_checks": ["Plane-wave PAW DFT. rev-vdW-DF2 made the structures and vibrations, from starts that learned potentials proposed, and r²SCAN+rVV10, optB88-vdW and RPBE are single points on those structures. optB88-vdW is close kin to rev-vdW-DF2, so their agreement shows little. RPBE has no dispersion, so it binds large fragments too weakly, to the slab and to each other. A star marks what is adsorbed. Energies are electronic, with no zero-point energy unless they say so. PET-MAD ran with D3 dispersion. A covered cell keeps its whole layer, and no barrier to getting through that is counted. Against 15 barriers of small molecules on Ru, Rh, Ir and NiAl, derived from measurements (three are those of functionals that match molecular beams, one of them RPBE), the mean absolute error was 0.41 eV (46% of the mean size) in rev-vdW-DF2, 0.50 (55%) in r²SCAN+rVV10, 0.35 (39%) in optB88-vdW and 0.16 (18%) in RPBE. On average rev-vdW-DF2 put the 7 from the gas 0.56 eV (77%) too low, the 5 splittings on the surface 0.29 eV (31%) too low and the 3 recombinations 0.28 eV (22%) too high. In rev-vdW-DF2, 29 differences between them of over 0.2 eV (0.87 on average) were 58% off, and 86% had the right sign. So rev-vdW-DF2 missed our pass mark (0.2 eV and 25%, with differences under 50% off and 85% right in sign). RPBE met it. Trends between faces are barely tested. No measured case had a halogen, a precursor or a large ligand, or was on Mo or a silicide. That check is of clean faces. Among spectators only two values were checked, water's binding among O on Ru and CO's barrier to burning among O on Rh (with 0.44 of a layer, against the measured 0.5), and the mean absolute error was 0.18 eV (20% of the mean size) in rev-vdW-DF2, 0.33 (37%) in r²SCAN+rVV10, 0.18 (21%) in optB88-vdW and 0.27 (30%) in RPBE. These are too few for a pass."], "members": [{"member": "none", "rev-vdW-DF2": -1.04, "r²SCAN+rVV10": -1.26, "optB88-vdW": -0.93, "RPBE": -0.02}, {"member": "(EtCp)*, 2 in the cell, or 1.2 a nm² (EtCp is ethylcyclopentadienyl, C7H9)", "note": "Its own record lists doubts.", "rev-vdW-DF2": -0.68, "r²SCAN+rVV10": -0.88, "optB88-vdW": -0.6, "RPBE": 0.31}, {"member": "(MeCp)*, 2 in the cell, or 1.2 a nm² (MeCp is methylcyclopentadienyl, C6H7)", "note": "Its own record lists doubts.", "rev-vdW-DF2": -0.72, "r²SCAN+rVV10": -0.93, "optB88-vdW": -0.63, "RPBE": 0.27}, {"member": "(Cp)*, 3 in the cell, or 1.9 a nm² (Cp is cyclopentadienyl, C5H5)", "note": "Its own record lists doubts. ", "rev-vdW-DF2": -0.6, "r²SCAN+rVV10": -0.8, "optB88-vdW": -0.51, "RPBE": 0.54}, {"member": "(EtCp)*, 3 in the cell, or 1.9 a nm² (EtCp is ethylcyclopentadienyl, C7H9)", "note": "Its own record lists doubts.", "rev-vdW-DF2": -0.56, "r²SCAN+rVV10": -0.74, "optB88-vdW": -0.5, "RPBE": 0.5}, {"member": "(MeCp)*, 3 in the cell, or 1.9 a nm² (MeCp is methylcyclopentadienyl, C6H7)", "note": "Its own record lists doubts.", "rev-vdW-DF2": -0.51, "r²SCAN+rVV10": -0.7, "optB88-vdW": -0.46, "RPBE": 0.53}, {"member": "acac*, 3 in the cell, or 1.9 a nm² (acac is acetylacetonate, C5H7O2)", "note": "Its own record lists doubts.", "rev-vdW-DF2": -0.92, "r²SCAN+rVV10": -1.15, "optB88-vdW": -0.85, "RPBE": 0.25}, {"member": "hfac*, 3 in the cell, or 1.9 a nm² (hfac is hexafluoroacetylacetonate, C5HO2F6)", "note": "Its own record lists doubts.", "rev-vdW-DF2": -1.2, "r²SCAN+rVV10": -1.44, "optB88-vdW": -1.15, "RPBE": 0.09}, {"member": "Me-amd*, 4 in the cell, or 2.5 a nm² (Me-amd is N,N'-dimethylacetamidinate, C4H9N2)", "note": "Its own record lists doubts.", "rev-vdW-DF2": -0.57, "r²SCAN+rVV10": -0.75, "optB88-vdW": -0.5, "RPBE": 0.51}, {"member": "CH2CHCH2*, 3 in the cell, or 2.9 a nm²", "note": "Its own record lists doubts.", "rev-vdW-DF2": -0.47, "r²SCAN+rVV10": -0.71, "optB88-vdW": -0.33, "RPBE": 0.95}, {"member": "PF3*, 3 in the cell, or 2.9 a nm²", "note": "Its own record lists doubts.", "rev-vdW-DF2": -1.01, "r²SCAN+rVV10": -1.17, "optB88-vdW": -0.95, "RPBE": 0.08}, {"member": "acac*, 5 in the cell, or 3.1 a nm² (acac is acetylacetonate, C5H7O2)", "note": "Its own record lists doubts. ", "r²SCAN+rVV10": -0.91, "optB88-vdW": -0.44, "RPBE": 1.09}, {"member": "NH*, 4 in the cell, or 3.9 a nm²", "note": "Its own record lists doubts. ", "rev-vdW-DF2": -0.53, "r²SCAN+rVV10": -0.77, "optB88-vdW": -0.44, "RPBE": 0.51}, {"member": "CO*, 8 in the cell, or 7.8 a nm²", "note": "Its own record lists doubts. ", "rev-vdW-DF2": -0.62, "r²SCAN+rVV10": -0.88, "optB88-vdW": -0.53, "RPBE": 0.81}, {"member": "Cl*, 8 in the cell, or 7.8 a nm²", "note": "Its own record lists doubts. ", "rev-vdW-DF2": -0.54, "r²SCAN+rVV10": -0.65, "optB88-vdW": -0.53, "RPBE": 0.81}, {"member": "F*, 8 in the cell, or 7.8 a nm²", "note": "Its own record lists doubts.", "rev-vdW-DF2": -2.1, "r²SCAN+rVV10": -2.38, "optB88-vdW": -2.04, "RPBE": -0.94}, {"member": "NH*, 8 in the cell, or 7.8 a nm²", "note": "Its own record lists doubts. ", "r²SCAN+rVV10": -0.1, "optB88-vdW": 0.17, "RPBE": 1.18}, {"member": "F*, 14 in the cell, or 13.6 a nm²", "note": "Its own record lists doubts.", "rev-vdW-DF2": -2.18, "r²SCAN+rVV10": -2.55, "optB88-vdW": -2.12, "RPBE": -0.72}]}]}